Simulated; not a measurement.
{"material": "P-6m2 WN(10-12) on P4/nmm HfSiS(001)", "family": "joints between two conductors", "design": {"substrate": "HfSiS", "film": "WN", "fit": 1}, "method": "One abrupt interface between two stoichiometric slabs in vacuum, at 0 K, with the film strained to the substrate. Indices are on the axes of each space group's standard setting. Each crystal was relaxed beforehand in r²SCAN+rVV10 in VASP. The learned potential PET-MAD ranked its faces and endings, and with D3 chose the arrangement, and but for magnetic metals and some other magnets set the film's thinning and inner displacements and each slab's far face, which DFT holds as they are. r²SCAN+rVV10 in our DFT code (PAW, 480 eV, dipole correction) relaxed up to 6 Å on each side of the interface, and the same atoms of each slab alone, for up to three pairs of endings. The values are those of the pair with the highest work of separation less the cost of its two cuts, which is the potential's less what the bare slabs gain in DFT. That pair's bare film is then compared, by its shape, with a table, made once beforehand, of the substrates that this library's calculations relaxed for the same cut of its face. Here the most like of them lies clearly above the lowest in a cell that tiles this one, of those with no more paired anions. So the film is also started from that lowest slab, strained to fit, and relaxed and run in the same way as the search's. It ends 0.52 J/m² lower, so the work of separation, the film's bare levels and the contact potential are that film's.", "check_against_measurements": {"summary": "The works were compared with published values for 30 pairs. The 6 pairs of solid elements, whose values rest on estimated surface energies, were 0.27 J/m² off (root mean square), but the 24 of a metal on a carbide, nitride or boride, mostly measured as liquid drops and then raised by 28% (the median by which the solid metals' calculated surface energies exceed their liquids' measured surface tensions), were 1.3 J/m² too high on average, and their differences hardly beat predicting none (1.15 against 1.26 J/m²). The work functions of 41 faces, nearly all of elements, were 0.31 eV off, and 0.11 eV too low on average. Works between other compounds, and the distance, are unchecked. About a fifth of the library was added after this comparison: most of its magnets, ordered alloys and semimetals, every crystal of over 24 atoms, and those with Pr, Nd or a noble gas.", "properties": {"work of separation": {"bar": "missed, with an error in a change of 1.18 J/m², against a bar of 0.45 and 1.44 for predicting no change", "least_change_taken_as_resolved": "1.45 J/m²"}, "contact potential": {"bar": "missed, with an error in a change of 0.41 eV, against a bar of 0.30 and 0.82 for predicting no change", "least_change_taken_as_resolved": "0.45 eV"}}}, "warnings": ["Nothing tests how far the two crystals would react in time, or whether this interface could be grown. Other faces, endings or oxygen contents can give very different values."], "caution": "Some of these results are doubtful; see the notes after them.", "substrate": {"formula": "HfSiS", "space_group": "P4/nmm", "lattice_lengths_A": [3.515, 3.515, 7.999], "face": "(001)", "cells_in_the_ending": 1, "outer_planes_before_relaxing": "S, Hf at 0.9 Å", "on_the_relaxed_bare_face": "each element's outermost atom lies at a depth of 0.0 Å for S, 1.0 Å for Hf and 3.1 Å for Si", "bare_work_function_eV": 4.77}, "film": {"formula": "WN", "space_group": "P-6m2", "lattice_lengths_A": [2.845, 2.845, 2.888], "face": "(10-12)", "cells_in_the_ending": 1, "outer_planes_before_relaxing": "W, N at 0.8 Å, W at 1.2 Å, N at 2.1 Å", "on_the_relaxed_bare_face": "each element's outermost atom lies at a depth of 0.0 Å for N and 1.0 Å for W", "note": "The lattice lengths are the unstrained crystal's, and the bare levels the strained film's.", "bare_work_function_eV": 4.68}, "fit": "4 cells of WN(10-12) on 5 of HfSiS(001), with [14-5-3] along [120], in 61.8 Å² and 140 atoms; the film is strained by −2.3% and −2.7% in the plane and +2.7% along its normal", "values": {"work_of_separation_J_per_m2": 1.44, "shortest_distance_across_A": 2.35, "contact_potential_eV": -0.09}, "standard_errors": {}, "definitions": {"work_of_separation_J_per_m2": "The energy to part the interface into two relaxed slabs, with the film still strained.", "shortest_distance_across_A": "The shortest distance between an atom of the substrate and one of the film.", "contact_potential_eV": "The film's work function less the substrate's, on the bare faces that join."}, "search": ["the learned potential PET-MAD, with D3's dispersion, relaxed 32 placings, and has a work of separation of 2.13 J/m² for this one, against its own bare slabs", "HfSiS ends, before relaxing and in one cell of its face, in S, Hf at 0.9 Å", "WN ends, before relaxing and in one cell of its face, in W, N at 0.8 Å, W at 1.2 Å, N at 2.1 Å"], "other_endings": [], "bonding": "shortest distance across 2.35 Å (W–S, the film's atom first); contacts within 1.17 times their covalent radii and 0.7 Å of both atoms' shortest: W–S 13.0 per nm² at 2.35–2.76 Å, W–Hf 3.2 per nm² at 3.04–3.11 Å", "structure": {"cell_A": [[3.515, 7.03, 0.0], [-7.03, 3.515, 0.0], [0.0, 0.0, 40.96]], "symbols": "S Hf Si Si Hf S S Hf Si Si Hf S S Hf Si Si Hf S S Hf Si Si Hf S S Hf Si Si Hf S S Hf Si Si Hf S S Hf Si Si Hf S S Hf Si Si Hf S S Hf Si Si Hf S S Hf Si Si Hf S N W N W N W N W N W N W N W N W N W N W N W N W N W N W N W N W N W N W N W N W N W N W N W N W N W N W N W N W N W N W N W N W N W N W N W N W N W N W N W N W", "substrate_atoms": 60, "positions_from_the_learned_potential_A": [[-1.76, 3.52, 6.54], [-3.51, 5.27, 7.52], [-3.52, 3.52, 9.63], [-1.76, 5.27, 9.63], [-1.76, 3.51, 11.75], [-3.51, 5.27, 12.64], [-1.76, 3.51, 14.57], [-3.51, 5.27, 15.46], [-3.52, 3.52, 17.57], [-1.77, 5.28, 17.6], [-1.77, 3.57, 19.71], [-3.65, 5.21, 20.68], [-1.76, 7.03, 6.54], [-3.51, 8.79, 7.52], [-3.52, 7.03, 9.63], [-1.76, 8.79, 9.63], [-1.76, 7.03, 11.75], [-3.51, 8.79, 12.64], [-1.76, 7.03, 14.57], [-3.51, 8.79, 15.46], [-3.51, 7.03, 17.6], [-1.77, 8.77, 17.59], [-1.79, 7.05, 19.79], [-3.53, 8.86, 20.91], [-5.27, 3.52, 6.54], [0.0, 1.76, 7.52], [3.51, 7.03, 9.63], [-5.27, 5.27, 9.63], [-5.27, 3.51, 11.75], [0.0, 1.76, 12.64], [-5.27, 3.51, 14.57], [0.0, 1.76, 15.46], [-0.01, 0.0, 17.58], [-5.27, 5.27, 17.56], [-5.29, 3.49, 19.68], [-0.0, 1.78, 20.63], [1.76, 3.52, 6.54], [0.0, 5.27, 7.52], [-0.0, 3.52, 9.63], [1.76, 5.27, 9.63], [1.76, 3.51, 11.75], [0.0, 5.27, 12.64], [1.76, 3.51, 14.57], [0.0, 5.27, 15.46], [0.0, 3.52, 17.59], [1.77, 5.27, 17.59], [-5.24, 6.99, 19.68], [0.06, 5.23, 20.49], [1.76, 7.03, 6.54], [-3.51, 1.76, 7.52], [-0.0, 7.03, 9.63], [-1.76, 1.76, 9.63], [1.76, 7.03, 11.75], [-3.51, 1.76, 12.64], [1.76, 7.03, 14.57], [-3.51, 1.76, 15.46], [-0.01, 7.03, 17.6], [-1.76, 1.77, 17.6], [1.79, 7.03, 19.7], [-3.45, 1.8, 20.46], [-1.34, 5.92, 34.42], [-2.88, 6.87, 33.68], [-4.81, 6.23, 33.23], [0.48, 3.6, 32.6], [-2.41, 5.56, 32.04], [-4.18, 6.44, 31.23], [0.9, 2.27, 30.89], [-2.61, 8.42, 30.01], [-3.72, 5.12, 29.58], [-5.48, 6.0, 28.72], [-2.2, 7.1, 28.3], [-3.94, 7.98, 27.47], [-5.05, 4.67, 27.02], [-1.52, 7.33, 26.19], [-3.5, 6.66, 25.8], [1.78, 4.04, 24.93], [-1.06, 6.0, 24.58], [-2.78, 6.88, 23.69], [-4.72, 6.27, 23.36], [0.42, 3.59, 22.38], [-0.47, 3.29, 34.42], [-2.01, 4.24, 33.68], [-3.93, 3.59, 33.23], [-5.67, 4.48, 32.6], [-1.53, 2.93, 32.04], [-3.3, 3.8, 31.23], [-5.25, 3.15, 30.89], [-1.73, 5.79, 30.01], [-2.84, 2.49, 29.58], [-4.61, 3.36, 28.72], [-1.32, 4.46, 28.3], [-3.06, 5.34, 27.47], [-0.66, 9.08, 27.02], [-0.65, 4.67, 26.19], [-2.62, 4.02, 25.81], [-4.36, 4.89, 24.94], [-0.17, 3.35, 24.54], [-1.88, 4.25, 23.64], [-3.82, 3.61, 23.31], [-5.55, 4.57, 22.43], [-6.62, 4.16, 34.42], [-1.13, 1.6, 33.68], [0.46, 7.98, 33.23], [-1.28, 8.87, 32.6], [2.87, 7.32, 32.04], [1.1, 8.2, 31.23], [-0.86, 7.54, 30.89], [-0.85, 3.15, 30.01], [1.55, 6.88, 29.58], [-0.21, 7.76, 28.72], [-0.44, 1.83, 28.3], [-2.18, 2.7, 27.46], [0.23, 6.44, 27.03], [0.25, 2.04, 26.17], [-1.74, 1.38, 25.74], [-3.5, 2.27, 24.93], [-6.34, 4.19, 24.43], [-1.04, 1.59, 23.64], [0.51, 8.0, 23.35], [-1.3, 8.82, 22.41], [-2.22, 8.56, 34.42], [-3.76, 9.51, 33.68], [1.34, 5.35, 33.23], [-0.4, 6.23, 32.6], [-3.28, 8.2, 32.04], [1.98, 5.56, 31.23], [0.02, 4.91, 30.89], [0.03, 0.52, 30.01], [-4.6, 7.76, 29.58], [0.67, 5.12, 28.72], [-3.07, 9.73, 28.3], [2.21, 7.1, 27.47], [1.11, 3.8, 27.04], [-2.43, 9.95, 26.13], [2.64, 5.78, 25.84], [0.92, 6.65, 24.93], [-1.99, 8.67, 24.5], [-3.68, 9.51, 23.39], [1.38, 5.33, 23.29], [-0.47, 6.25, 22.53]], "relaxed_positions_A": [[-1.76, 3.52, 6.54], [-3.51, 5.27, 7.52], [-3.52, 3.52, 9.63], [-1.76, 5.27, 9.63], [-1.76, 3.51, 11.75], [-3.51, 5.27, 12.64], [-1.76, 3.51, 14.57], [-3.51, 5.27, 15.46], [-3.52, 3.52, 17.59], [-1.76, 5.28, 17.62], [-1.78, 3.57, 19.73], [-3.62, 5.21, 20.74], [-1.76, 7.03, 6.54], [-3.51, 8.79, 7.52], [-3.52, 7.03, 9.63], [-1.76, 8.79, 9.63], [-1.76, 7.03, 11.75], [-3.51, 8.79, 12.64], [-1.76, 7.03, 14.57], [-3.51, 8.79, 15.46], [-3.5, 7.03, 17.61], [-1.76, 8.77, 17.61], [-1.78, 7.04, 19.8], [-3.56, 8.86, 20.96], [-5.27, 3.52, 6.54], [0.0, 1.76, 7.52], [3.51, 7.03, 9.63], [-5.27, 5.27, 9.63], [-5.27, 3.51, 11.75], [0.0, 1.76, 12.64], [-5.27, 3.51, 14.57], [0.0, 1.76, 15.46], [0.01, 0.01, 17.61], [-5.27, 5.28, 17.59], [-5.26, 3.5, 19.7], [0.03, 1.79, 20.69], [1.76, 3.52, 6.54], [0.0, 5.27, 7.52], [-0.0, 3.52, 9.63], [1.76, 5.27, 9.63], [1.76, 3.51, 11.75], [0.0, 5.27, 12.64], [1.76, 3.51, 14.57], [0.0, 5.27, 15.46], [0.01, 3.52, 17.61], [1.77, 5.28, 17.61], [-5.23, 7.01, 19.71], [0.07, 5.22, 20.57], [1.76, 7.03, 6.54], [-3.51, 1.76, 7.52], [-0.0, 7.03, 9.63], [-1.76, 1.76, 9.63], [1.76, 7.03, 11.75], [-3.51, 1.76, 12.64], [1.76, 7.03, 14.57], [-3.51, 1.76, 15.46], [-0.0, 7.02, 17.62], [-1.75, 1.77, 17.62], [1.78, 7.02, 19.72], [-3.45, 1.79, 20.55], [-1.36, 5.92, 34.57], [-2.9, 6.87, 33.84], [-4.83, 6.22, 33.39], [0.46, 3.59, 32.75], [-2.42, 5.56, 32.19], [-4.19, 6.43, 31.39], [0.88, 2.26, 31.05], [-2.63, 8.42, 30.16], [-3.74, 5.12, 29.73], [-5.5, 5.99, 28.88], [-2.21, 7.09, 28.46], [-3.94, 7.98, 27.55], [-5.07, 4.68, 27.15], [-1.54, 7.31, 26.32], [-3.52, 6.65, 25.87], [1.77, 4.03, 25.03], [-1.09, 5.98, 24.66], [-2.82, 6.88, 23.82], [-4.74, 6.27, 23.45], [0.4, 3.59, 22.48], [-0.48, 3.28, 34.57], [-2.02, 4.23, 33.84], [-3.95, 3.59, 33.39], [-5.69, 4.47, 32.75], [-1.55, 2.92, 32.19], [-3.32, 3.8, 31.39], [-5.27, 3.14, 31.05], [-1.75, 5.78, 30.16], [-2.86, 2.48, 29.73], [-4.62, 3.36, 28.88], [-1.34, 4.46, 28.46], [-3.08, 5.34, 27.6], [-0.67, 9.07, 27.15], [-0.68, 4.68, 26.32], [-2.64, 4.01, 25.9], [-4.37, 4.9, 25.04], [-0.2, 3.34, 24.66], [-1.9, 4.24, 23.75], [-3.84, 3.6, 23.4], [-5.57, 4.56, 22.54], [-6.64, 4.16, 34.57], [-1.15, 1.6, 33.84], [0.44, 7.98, 33.39], [-1.3, 8.86, 32.75], [2.85, 7.32, 32.19], [1.08, 8.19, 31.39], [-0.88, 7.54, 31.05], [-0.87, 3.15, 30.16], [1.53, 6.87, 29.73], [-0.23, 7.75, 28.88], [-0.46, 1.82, 28.46], [-2.18, 2.69, 27.56], [0.22, 6.44, 27.17], [0.21, 2.03, 26.32], [-1.76, 1.37, 25.82], [-3.51, 2.27, 25.03], [-6.34, 4.17, 24.49], [-1.07, 1.58, 23.81], [0.49, 8.0, 23.45], [-1.29, 8.81, 22.52], [-2.24, 8.55, 34.57], [-3.78, 9.5, 33.84], [1.32, 5.34, 33.39], [-0.42, 6.23, 32.75], [-3.3, 8.19, 32.19], [1.96, 5.55, 31.39], [0.0, 4.9, 31.05], [0.01, 0.51, 30.16], [-4.62, 7.75, 29.73], [0.65, 5.11, 28.88], [-3.09, 9.73, 28.46], [2.22, 7.1, 27.56], [1.1, 3.79, 27.18], [-2.45, 9.96, 26.27], [2.64, 5.79, 25.88], [0.9, 6.65, 25.03], [-2.01, 8.68, 24.57], [-3.68, 9.5, 23.47], [1.37, 5.3, 23.41], [-0.45, 6.23, 22.63]], "largest_force_eV_per_A": 0.064}, "notes_on_the_results": {"warnings": ["HfSiS has few states at its Fermi level, which its faces, strain or doping can therefore move, and it's calculated without spin–orbit coupling.", "Alone, the slab of WN has rearranged, moving an atom of N by 1.6 Å. Its bare levels are that slab's, and the work is measured against it.", "The joined cell is the search's own, and wasn't started again from the lower bare film, so it may not be the lowest. A lower one would have a higher work, and could have another line-up and dipole.", "The comparison with measurements had each search's own bare slabs and joined cell, so it doesn't test a work that is found this way."]}, "run_times": ["structure search with the learned potential PET-MAD and D3 (140 atoms): 194 s on 16 vCPUs (Intel Xeon).", "r²SCAN+rVV10 relaxation of a slab in our DFT code, 3 runs (60 to 140 atoms): 51 to 291 s each on 16 vCPUs (AMD EPYC, Intel Xeon).", "r²SCAN+rVV10 single point of a slab in our DFT code (140 atoms): 990 s on 60 vCPUs (Intel Xeon).", "r²SCAN+rVV10 single point of a slab in our DFT code, 2 runs (60 to 80 atoms): 107 to 303 s each on 16 vCPUs (Intel Xeon).", "r²SCAN+rVV10 relaxation of the film that starts from the table's slab in our DFT code (80 atoms): 196 s on 16 vCPUs (Intel Xeon).", "r²SCAN+rVV10 single point of the film that starts from the table's slab in our DFT code (80 atoms): 535 s on 16 vCPUs (Intel Xeon)."]}